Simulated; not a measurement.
{"material": "AlN with Zn on 12.5% of the cation sites and Mo on 4.17% of the cation sites, stress-free", "series": ["AlN with 3n Zn on cation sites and n Mo on cation sites, in a cell of 48 formula units, stress-free: the number n changes"], "method": "Plane-wave PAW DFT in our DFT code, with static nuclei, in a neutral periodic cell of 48 formula units, Al40Zn6Mo2N48. Structures were searched with the learned potential PET-MAD, which also proposed the steps, and relaxed on r²SCAN+rVV10's forces at the k-point (¼, ¼, ¼). Values in r²SCAN, PBEsol and LDA are each relaxed again in that functional, on its own lattice, and HSE06's are single points on the r²SCAN+rVV10 structures. Energies, gaps and charges are taken on four k-points that include Γ, after a search for lower electronic states, which also tries spin in the main method, and in the others if the gap is narrow. A gap is between the last filled and the first empty level there, a defect's included. The smooth cutoff is centred at 570 eV, or 510 eV in HSE06. The cell's size and c/a are free, and it keeps its hexagonal or cubic shape. The cations are in one fixed quasi-random arrangement. Coordinations are Hoppe's effective ones, with their weighted bond lengths. The layered structure is the wurtzite's own cell, relaxed with each column's mean buckling held at zero, so it needn't be a minimum. Rock salt and zinc blende have a quasi-random arrangement of their own. Two cells' levels are lined up by the mean electrostatic potential at their N atoms. There is no vibrational, surface or interface energy.", "known_errors": ["The checks against measurements give mean differences, for r²SCAN+rVV10 unless another method is named. Our marks were set beforehand. A value's is in brackets, and changes between compositions or stresses have to be within 50% of their size, with 80% going the right way.", "The lattice constant a, against AlScN and GaScN films: 0.8% off on 13 values (mark 1%); the changes are 31% off; 9 of 9 go the right way. This met our marks.", "The ratio c/a, against AlScN, AlBN, GaScN and ZnMgO films: 0.9% off on 20 values (mark 1.5%); the changes are 33% off; 12 of 12 go the right way. This met our marks.", "The HSE06 gap, against AlScN, AlBN, AlYN and ZnMgO films: 12% off on 13 values (mark 10%); the changes are 39% off; 7 of 8 go the right way. This missed our marks.", "The dopant's share past which rock salt is lower than wurtzite, against where it first appears in films: 33% off on 4 values (mark 25%). This missed our marks. It's 49% against 35 to 40% in AlScN, 37% against 58% in ZnMgO, and 19% against 30% in AlCrN.", "Other dopants weren't checked, nor the effects of vacancies or strain.", "VASP's r²SCAN+rVV10 differs by 1% on 7 energies (of 339 meV per formula unit on average).", "In undoped crystals, on 33 energies (of 350 meV per formula unit on average), the differences from the RPA are 3% for r²SCAN+rVV10, 5% for r²SCAN, 9% for PBEsol, 6% for LDA and 4% for HSE06.", "A doped cell's stress-free phases are searched twice, the second time harder. So a lower form may remain.", "Another quasi-random arrangement of the dopants changed 36 energies between phases by 5% on average, and 27 meV per formula unit at most."], "doubts": ["Some of these results are doubtful; see the notes after them."], "energy_over_the_wurtzite_phase_meV_per_formula_unit": {"layered hexagonal (held flat)": {"r²SCAN+rVV10": 188.5, "r²SCAN": 198.7, "PBEsol": 157.2, "LDA": 154.3, "HSE06": 188.3, "methods_agree_on_the_sign": "yes"}, "rock salt": {"r²SCAN+rVV10": 304.8, "r²SCAN": 348.7, "PBEsol": 223.4, "LDA": 210.4, "HSE06": 307.0, "methods_agree_on_the_sign": "yes"}, "zinc blende": {"r²SCAN+rVV10": 27.4, "r²SCAN": 27.7, "PBEsol": 23.5, "LDA": 23.5, "HSE06": 32.4, "methods_agree_on_the_sign": "yes"}}, "lowest_of_these": {"r²SCAN+rVV10": "wurtzite", "r²SCAN": "wurtzite", "PBEsol": "wurtzite", "LDA": "wurtzite", "HSE06": "wurtzite"}, "changes": {"from": "AlN, stress-free", "the layered hexagonal (held flat) phase's energy over the wurtzite phase's, in meV per formula unit": {"r²SCAN+rVV10": -28.9, "r²SCAN": -28.7, "PBEsol": -27.5, "LDA": -26.9, "HSE06": -27.6, "methods_agree_on_the_sign": "yes"}, "the rock salt phase's energy over the wurtzite phase's, in meV per formula unit": {"r²SCAN+rVV10": 3.9, "r²SCAN": 6.5, "PBEsol": 14.7, "LDA": 16.4, "HSE06": 16.6, "methods_agree_on_the_sign": "yes"}, "the zinc blende phase's energy over the wurtzite phase's, in meV per formula unit": {"r²SCAN+rVV10": -20.5, "r²SCAN": -20.6, "PBEsol": -21.0, "LDA": -21.6, "HSE06": -19.9, "methods_agree_on_the_sign": "yes"}, "the wurtzite phase's gap, in eV": {"r²SCAN+rVV10": -4.3, "r²SCAN": -4.29, "PBEsol": -3.64, "LDA": -4.0, "HSE06": -4.23, "methods_agree_on_the_sign": "yes"}, "the wurtzite phase's last filled and first empty levels, in eV": {"HSE06": [1.46, -2.77]}}, "phases": {"wurtzite": {"search": "PET-MAD relaxed 51 starts, of which 51 kept this phase, and r²SCAN+rVV10 refined 2.", "r²SCAN+rVV10": {"a_A": 3.141, "c_A": 5.011, "c_over_a": 1.596, "mean_u": 0.3829, "least_and_most_buckling_of_a_column_A": [0.48, 0.66], "volume_per_cation_site_A3": 21.4, "by_element": {"Al": {"coordination": 3.9, "bond_A": 1.886, "bader_charge_e": 2.5}, "Zn": {"coordination": 3.9, "bond_A": 2.02, "bader_charge_e": 1.1}, "Mo": {"coordination": 3.9, "bond_A": 1.867, "bader_charge_e": 2.26}, "N": {"coordination": 3.9, "bond_A": 1.898, "bader_charge_e": -2.31}}}, "r²SCAN": {"a_A": 3.145, "c_A": 5.02}, "PBEsol": {"a_A": 3.148, "c_A": 5.018}, "LDA": {"a_A": 3.122, "c_A": 4.975}, "gap_eV": {"r²SCAN+rVV10": 0.59, "r²SCAN": 0.61, "PBEsol": 0.47, "LDA": 0.42, "HSE06": 1.4}}, "layered hexagonal (held flat)": {"r²SCAN+rVV10": {"a_A": 3.308, "c_A": 4.251, "c_over_a": 1.285, "mean_u": 0.5, "least_and_most_buckling_of_a_column_A": [0.0, 0.0], "volume_per_cation_site_A3": 20.15, "by_element": {"Al": {"coordination": 4.4, "bond_A": 1.939, "bader_charge_e": 2.52}, "Zn": {"coordination": 4.5, "bond_A": 2.057, "bader_charge_e": 1.16}, "Mo": {"coordination": 4.2, "bond_A": 1.915, "bader_charge_e": 2.27}, "N": {"coordination": 4.4, "bond_A": 1.949, "bader_charge_e": -2.34}}}, "r²SCAN": {"a_A": 3.312, "c_A": 4.261}, "PBEsol": {"a_A": 3.318, "c_A": 4.254}, "LDA": {"a_A": 3.292, "c_A": 4.211}, "gap_eV": {"r²SCAN+rVV10": 0.03, "r²SCAN": 0.09, "PBEsol": 0.03, "LDA": 0.02, "HSE06": 0.7}, "last_filled_and_first_empty_levels'_shifts_from_the_wurtzite_phase_eV": {"HSE06": [0.7, 0.0]}}, "rock salt": {"search": "PET-MAD relaxed 51 starts, of which 51 kept this phase, and r²SCAN+rVV10 refined 2.", "r²SCAN+rVV10": {"a_A": 4.092, "volume_per_cation_site_A3": 17.13, "by_element": {"Al": {"coordination": 5.9, "bond_A": 2.027, "bader_charge_e": 2.54}, "Zn": {"coordination": 5.8, "bond_A": 2.126, "bader_charge_e": 1.22}, "Mo": {"coordination": 5.3, "bond_A": 1.987, "bader_charge_e": 2.37}, "N": {"coordination": 5.8, "bond_A": 2.036, "bader_charge_e": -2.37}}}, "r²SCAN": {"a_A": 4.098}, "PBEsol": {"a_A": 4.099}, "LDA": {"a_A": 4.064}, "gap_eV": {"r²SCAN+rVV10": 0.76, "r²SCAN": 0.8, "PBEsol": 0.57, "LDA": 0.52, "HSE06": 1.44}, "last_filled_and_first_empty_levels'_shifts_from_the_wurtzite_phase_eV": {"HSE06": [-0.12, -0.08]}}, "zinc blende": {"search": "PET-MAD relaxed 51 starts, of which 51 kept this phase, and r²SCAN+rVV10 refined 2.", "r²SCAN+rVV10": {"a_A": 4.41, "volume_per_cation_site_A3": 21.45, "by_element": {"Al": {"coordination": 3.9, "bond_A": 1.889, "bader_charge_e": 2.49}, "Zn": {"coordination": 3.7, "bond_A": 2.001, "bader_charge_e": 1.07}, "Mo": {"coordination": 3.9, "bond_A": 1.864, "bader_charge_e": 2.25}, "N": {"coordination": 3.9, "bond_A": 1.899, "bader_charge_e": -2.3}}}, "r²SCAN": {"a_A": 4.417}, "PBEsol": {"a_A": 4.419}, "LDA": {"a_A": 4.383}, "gap_eV": {"r²SCAN+rVV10": 0.51, "r²SCAN": 0.53, "PBEsol": 0.4, "LDA": 0.36, "HSE06": 1.31}, "last_filled_and_first_empty_levels'_shifts_from_the_wurtzite_phase_eV": {"HSE06": [0.05, -0.04]}}}, "r²SCAN+rVV10_structure_of_the_wurtzite_phase": {"cell_A": [[9.422, 0.0, 0.0], [0.0, 10.879, 0.0], [0.0, 0.0, 10.022]], "fractional_positions": {"Al": "0.0072 0.0027 0.0046; 0.1649 0.2514 0.0031; 0.9992 0.1659 0.2526; 0.1637 0.4154 0.2515; 0.0016 0.0001 0.4991; 0.1653 0.2512 0.4983; 0.0000 0.1657 0.7496; 0.1593 0.4129 0.7516; 0.0020 0.5016 0.0013; 0.1663 0.7487 0.0043; 0.0035 0.6666 0.2498; 0.1650 0.9143 0.2520; 0.0002 0.5011 0.4989; 0.1658 0.7518 0.4996; 0.0024 0.6683 0.7496; 0.1653 0.9159 0.7498; 0.3251 0.0018 0.0027; 0.4928 0.2494 0.0075; 0.3291 0.1669 0.2529; 0.5000 0.4166 0.2520; 0.4986 0.2483 0.4897; 0.3250 0.1625 0.7522; 0.3249 0.5021 0.0075; 0.4993 0.7381 0.0052; 0.4877 0.9113 0.2557; 0.5022 0.7506 0.5013; 0.4989 0.9181 0.7395; 0.8416 0.2549 0.0049; 0.6689 0.1749 0.2539; 0.6680 0.9981 0.4974; 0.8355 0.2514 0.4995; 0.6724 0.1647 0.7430; 0.8402 0.4162 0.7476; 0.6739 0.5016 0.0038; 0.8362 0.7406 0.0051; 0.8444 0.9102 0.2541; 0.6694 0.5013 0.4903; 0.8349 0.7474 0.4986; 0.6688 0.6752 0.7484; 0.8369 0.9152 0.7392", "Zn": "0.3310 0.9989 0.5000; 0.3335 0.6669 0.2529; 0.3305 0.5039 0.4812; 0.3314 0.6791 0.7499; 0.8346 0.4200 0.2533; 0.6649 0.6660 0.2532", "Mo": "0.4999 0.4149 0.7445; 0.6677 0.9993 0.9974", "N": "0.9993 0.0016 0.1905; 0.1633 0.2473 0.1902; 0.9984 0.1657 0.4428; 0.1548 0.4118 0.4394; 0.9991 0.0020 0.6918; 0.1650 0.2490 0.6916; 0.9998 0.1661 0.9397; 0.1657 0.4148 0.9389; 0.0097 0.5046 0.1855; 0.1576 0.7561 0.1877; 0.9994 0.6655 0.4407; 0.1555 0.9143 0.4373; 0.0020 0.5015 0.6921; 0.1549 0.7567 0.6881; 0.0003 0.6663 0.9381; 0.1650 0.9166 0.9412; 0.3312 0.0022 0.1902; 0.5002 0.2454 0.1919; 0.3317 0.1766 0.4389; 0.5116 0.4110 0.4427; 0.3327 0.0000 0.7065; 0.4994 0.2450 0.6919; 0.3325 0.1681 0.9424; 0.4999 0.4133 0.9347; 0.3329 0.4842 0.1899; 0.5020 0.7617 0.1825; 0.3344 0.6787 0.4533; 0.5115 0.9150 0.4383; 0.3372 0.4871 0.7027; 0.5111 0.7577 0.6916; 0.3322 0.6640 0.9501; 0.5034 0.9202 0.9414; 0.6677 0.0012 0.1812; 0.8339 0.2385 0.1875; 0.6684 0.1648 0.4423; 0.8339 0.4163 0.4583; 0.6690 0.0013 0.6930; 0.8331 0.2498 0.6931; 0.6650 0.1670 0.9396; 0.8346 0.4160 0.9371; 0.6562 0.4927 0.1828; 0.8433 0.7542 0.1873; 0.6686 0.6660 0.4562; 0.8337 0.9169 0.4420; 0.6657 0.5021 0.6952; 0.8362 0.7510 0.6917; 0.6689 0.6656 0.9377; 0.8326 0.9172 0.9394"}}, "notes_on_the_results": {"doubts": ["In r²SCAN+rVV10 the layered phase has almost no gap, for which these k-points are few."]}, "run_times": ["one phase's search with PET-MAD, and its r²SCAN+rVV10 relaxations in our DFT code, 6 runs (96 atoms): 177 to 331 s each on 8 vCPUs (Intel Xeon).", "one route's r²SCAN+rVV10 relaxations and elastic bands in our DFT code, with starts and steps from PET-MAD (96 atoms): 1,684 s on 8 vCPUs (Intel Xeon).", "r²SCAN+rVV10 single points in our DFT code, with a search for lower electronic states and Bader charges (96 atoms): 815 s on 8 vCPUs (AMD EPYC).", "the phases, bands and saddle relaxed again in r²SCAN, in our DFT code, with steps from PET-MAD (96 atoms): 357 s on 8 vCPUs (AMD EPYC).", "r²SCAN single points in our DFT code, with a search for lower electronic states (96 atoms): 2,397 s on 8 vCPUs (Intel Xeon).", "the phases, bands and saddle relaxed again in PBEsol, in our DFT code, with steps from PET-MAD (96 atoms): 352 s on 8 vCPUs (AMD EPYC).", "PBEsol single points in our DFT code, with a search for lower electronic states (96 atoms): 738 s on 8 vCPUs (Intel Xeon).", "the phases, bands and saddle relaxed again in LDA, in our DFT code, with steps from PET-MAD (96 atoms): 282 s on 8 vCPUs (AMD EPYC).", "LDA single points in our DFT code, with a search for lower electronic states (96 atoms): 445 s on 8 vCPUs (AMD EPYC).", "HSE06 single points in our DFT code, with a search for lower electronic states (96 atoms): 110 s on one H100."]}